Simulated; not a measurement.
{"formula": "Zn2Ti3O8", "space_group": "P4_332", "property": "pair of antisites", "of": {"defect": "Ti and Zn on each other's sites", "charge": 0}, "method": {"name": "r²SCAN supercell, relaxed in a fixed cell", "program": "dft", "known_error": "It wasn't checked against measurement; in seven tests a larger cell changed it by up to 0.34 eV, and may change it by more where the two atoms aren't neighbours or leave their sites."}, "notes": ["Two nearby atoms of unlike elements, from among Ti and Zn, were exchanged in a supercell of 104 atoms that repeats every 11.8 Å, and all atoms were relaxed in the fixed cell.", "Only the neutral defect was calculated, though in a crystal with a gap a charged one may cost less.", "The remaining notes are on the crystal's structure and ground state.", "In a wide-gap oxide of Ti, V, Nb, Ta, Mo or W, the gap in r²SCAN is typically 0 to 15% below the measured edge of absorption, by our tests."], "caution": "The crystal's structure or ground state is in some doubt; see the notes after the results.", "values": {"energy_to_exchange_two_nearby_atoms_eV": 1.37}, "structure": {"cell": {"a": 8.375}, "sites": [["Zn", "8c", 0.2565, 0.2565, 0.2565], ["Ti", "12d", 0.125, 0.3628, 0.8872], ["O", "8c", 0.3916, 0.3916, 0.3916], ["O", "24e", 0.1071, 0.1397, 0.3911]], "relaxed_in": "r²SCAN", "starting_structure": "a calculated one from the Open Quantum Materials Database"}, "ground_state": {"method": "r²SCAN", "program": "dft", "energy_above_hull_meV_per_atom": 0, "magnetic_order": "none"}, "notes_on_the_results": {"notes": ["The cheapest pair is Ti–Zn (3.40 Å), whose exchange takes 1.37 eV.", "The mean distance to the atoms that were nearest to each site goes from 1.97 to 2.09 Å with Zn on Ti's site (6 O, which end at 1.97 to 2.18 Å) and from 1.95 to 1.83 Å with Ti on Zn's site (4 O).", "The crystal's gap in r²SCAN is 3.13 eV, and the swap leaves 2.0 electrons in it, about 0.4 eV above the valence band. Further filled levels lie up to about 0.3 eV above the valence band.", "A learned potential (PET-OMat) gave DFT its first guesses, and found no other low minimum by pushing the atoms around this pair, leaving aside any in which it goes back. Also relaxed: Ti–Zn (3.46 Å), 0.05 eV higher; Ti–Zn (3.51 Å), 0.06 eV higher.", "The remaining notes are on the crystal's structure and ground state.", "Learned potentials relaxed some other structures of this formula and put them higher, and DFT didn't calculate them, so one may still be lower."]}, "run_times": {"this_property": ["The learned potential PET-OMat, relaxations of a supercell with an antisite pair (104 atoms, 3 defect positions): 56 s on 16 vCPUs (Intel Xeon).", "r²SCAN relaxation in a fixed cell, 4 runs (104 atoms, 2×2×2 k-mesh): from 38 s (4 steps) to 59 s (6 steps) on 16 vCPUs (AMD EPYC), summing to 3.3 min.", "r²SCAN single point, 9 runs (104 atoms): from 55 s (16 k-points) to 94 s (2×2×2 k-mesh, spin-polarised) on 16 vCPUs (AMD EPYC), summing to 11 min.", "r²SCAN single point, 2 runs (52 atoms): 30 s (16 k-points) and 31 s (32 k-points) on 4 vCPUs (AMD EPYC).", "Together these used 4.0 vCPU-hours.", "Its runs, timed or not, include those on the perfect crystal."]}}